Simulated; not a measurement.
{"formula": "CeSn3", "space_group": "Pm-3m", "property": "the elastic constants, and the bulk, shear and Young's moduli", "method": {"name": "small strains, starting from the crystal as relaxed in optB88-vdW", "program": "VASP 6.6.1", "run_in": "optB88-vdW", "as_run": ["VASP strained the relaxed crystal, in optB88-vdW."], "in_general": "The cell is strained slightly along each independent direction, its atoms are relaxed, and the elastic constants are read from the stresses, in the ground state's own method and magnetic order. The moduli are Hill's means for a dense polycrystal at 0 K. They say how a perfect crystal gives at first, and nothing of when it yields or breaks. Our DFT code, VASP or ABINIT gives the forces and stresses, and our own scripts fit the constants to them. Outside our DFT code they also relax the atoms, and they correct VASP's stress for its cutoff."}, "notes": ["VASP strained the relaxed crystal, in optB88-vdW."], "values": {"bulk_modulus_in_GPa": 58, "shear_modulus_in_GPa": 30, "Young's_modulus_in_GPa": 77}, "structure": {"cell": {"a": 4.739}, "sites": [["Ce", "1a", 0, 0, 0], ["Sn", "3c", 0, 0.5, 0.5]], "relaxed_in": "optB88-vdW", "starting_structure": "a measured one from the Crystallography Open Database"}, "notes_on_the_results": {"notes": ["Elastic constants in GPa (atoms relaxed under strains of about 2%): C₁₁ = 85.2, C₁₂ = 43.8, C₄₄ = 38.9.", "A polycrystal, by Hill's mean: bulk modulus 57.6 GPa, shear modulus 30.2 GPa, Young's modulus 77.1 GPa, Poisson's ratio 0.28."]}, "run_times": {"this_calculation": ["The learned potential PET-OMat, finite-difference Hessian to precondition DFT's relaxation, 3 runs (8 atoms): 1 s each on 4 vCPUs (AMD EPYC), summing to 3 s.", "VASP, optB88-vdW relaxation in a fixed cell for the elastic constants, 3 runs (8 atoms, 10×10×10 k-mesh, spin-polarised, 1 step): 4.0 to 23 min each on 16 vCPUs, summing to 43 min.", "Together these used 11 vCPU-hours."]}}